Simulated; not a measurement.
{"title": "On amorphous HfF₄, In(CH₃)₃ hands one CH₃ to one Hf atom, and leaves with one of the surface's halogen atoms", "sort": "barrier of a ligand exchange", "process": "A model of a step in thermal atomic layer etching. Materials and reagents are varied systematically, so this pair needn't be a known or workable etch.", "equation": "F* + In(CH₃)₃ → CH₃* + InF(CH₃)₂", "notation": "A star marks what is bound to the surface. Each gas is the one written molecule, though some would condense or form dimers, as those of Al and Ga do strongly.", "surface": "amorphous HfF₄. The reacting atom is one of the top Hf atoms, chosen for its low coordination. It starts with 6 F as neighbours, of which 2 F are terminal. Only paths that hand the ligand to that atom were searched.", "series": [{"series": "On fluorides and fluorinated surfaces, In(CH₃)₃ hands one CH₃ to a metal atom, and leaves with one of the surface's halogen atoms", "what_changes": "the surface", "here": "amorphous HfF₄"}, {"series": "On surfaces of HfF₄, In(CH₃)₃ hands one CH₃ to a metal atom, and leaves with one of the surface's halogen atoms", "what_changes": "the face or the site", "here": "amorphous HfF₄"}, {"series": "On amorphous HfF₄, a reagent hands one CH₃ to one Hf atom, and leaves with one of the surface's halogen atoms", "what_changes": "the reagent", "here": "In(CH₃)₃"}, {"series": "On amorphous HfF₄, M(CH₃)₃ hands one CH₃ to one Hf atom, and leaves with one of the surface's halogen atoms", "what_changes": "the central atom M", "here": "In"}], "method": {"slab": "The slab is the lowest of 16 melts that were quenched within about 25 ps by the learned potential PET-MAD with D3(BJ). Both its sides were relaxed in r²SCAN+rVV10 before its lowest atoms were held. For this record DFT relaxed all but the 41 held atoms of the slab's 105 (Hf₂₁F₈₄), in a periodic cell of 11.80 by 11.80 Å at 90° (1.39 nm²) that is 27.5 Å high.", "dft": "Plane-wave PAW DFT, with a cutoff of 570 eV (around which the plane waves fade out), the Γ point alone, Gaussian smearing of 0.02 eV and a dipole correction. Each gas is one molecule in a box, at the same cutoff. Structures were converged on r²SCAN+rVV10's own forces, to 0.03 eV/Å unless a doubt says otherwise, by our optimiser, in which a learned potential only chooses the next point. Each energy is then a single point with a search for lower electronic states, magnetic ones included. The values in HSE06-D3(BJ), rev-vdW-DF2, RPBE and ωB97M-V are such single points on r²SCAN+rVV10's structures, and not those methods' own minima or saddles. RPBE has no dispersion term, so can put a state that dispersion binds, as it does a large adsorbed molecule, far too high.", "search": "Paths were searched with the potential PET-MAD (PET-MAD-S 1.6, learned from r²SCAN without spin), with D3(BJ) added. From 42 choices of reacting atoms it relaxed 224 poses with the bonds half made, tried to climb from 44 of them to saddles, and drove the bonds from 20 other starts, and found 19 paths, repeats included. The choices were of these sorts: In goes to a terminal F of the same Hf atom; In goes to a bridging F of the same Hf atom; In goes to a bridging F that isn't bonded to that Hf atom; In goes to a terminal F that isn't bonded to that Hf atom. 2 of the lowest paths were then tried in DFT. The record gives one that runs downhill from the gas if there is one, and otherwise the lowest, preferring those without side reactions. A lower path, or another reaction altogether, may exist. Any barrier between the gas and the path's start wasn't searched for in DFT. Where a path's products lie above its saddle, it was ranked mostly by their energy in the potential.", "zero_point_terms": "They are harmonic, from the vibrations of 20 atoms at and around the reacting bonds, with all the others held.", "warnings": "The optimiser's points go through the program's interface for dynamics, which can warn of a trajectory's energy whenever the search jumps to an unrelated structure. A real change of electronic state at a given structure shows against its single point, and is then listed as a doubt."}, "known_errors": ["This sort missed our check against the temperatures at which chlorosilanes begin to exchange Cl for F on fluoride powders, which tests only an order. Over 14 cases, the path's highest point over the free reagent in r²SCAN+rVV10 put 16 of 22 like pairs (73%) in the measured order, where the mark was 75% and chance gives 50%. No other reagent or sort of surface was tested. Si(CH₃)₄, which doesn't react, lay above SiCl₄ on 5 of the 5 fluorides that have both values, where the mark was 5 of 6. No single step's measured barrier was found.", "A search with twice the effort and another seed led DFT to a highest saddle or a product over 0.1 eV lower in 8 of 28 repeated cases (by up to 1.19 eV), and to another sort of outcome in 3. On bare oxides alone, it found a lower one in 4 of 7. A finer k-mesh changed 14 cases' energies by 0.003 eV on average (0.4% of their mean size), and by at most 0.01.", "Molecules and crystals passed our check of the changes between like cases, against measured or tabulated enthalpies, which include the vibrations that these energies lack. r²SCAN+rVV10's mean errors, with their shares of the enthalpies' mean size, were 0.17 eV (5%) for 19 sublimations of halides, 0.10 eV (9%) for 13 gaseous dimers and adducts, 0.31 eV (33%) for 9 gas reactions that each exchange two to four F for Cl (half of it from InF₃ alone) and 0.33 eV (35%) for 4 reactions that form gaseous acetylacetonates. In the first two groups its values mostly lie above the enthalpies. On r²SCAN+rVV10's structures the four shares were 4, 8, 50 and 52% in HSE06-D3(BJ); 11, 10, 39 and 46% in rev-vdW-DF2; 43, 42, 41 and 53% in RPBE; 4, 5, 35 and 24% in ωB97M-V.", "Energies are electronic ones, extrapolated to no smearing, with no zero-point, thermal or entropy terms and no spin–orbit coupling. They hold for this slab and coverage, and the slab's size wasn't varied for this case.", "No deeper bound state was searched for in this case."], "doubts": ["An amorphous surface has many unlike sites, and this is one site of one small model."], "reacting_bonds": {"site_and_mechanism": "In goes to a terminal F of the same Hf atom", "bonds_to_form": ["C111–Hf101", "In106–F58"], "bonds_to_break": ["In106–C111"], "bonds_free_to_break_or_stay": ["F58–Hf101"]}, "outcome": "No barrier was found along this path. DFT followed it downhill to the reacted state. It starts 0.17 eV below the reactants apart, with the gas's nearest atom 3.0 Å from one of the surface's. The gas can also stay whole, as the adsorbed complex, and the barrier from that is unknown. The step's largest rise is from the path's end to the products apart.", "values": [{"quantity": "barrier from the path's start to its end", "definition": "No saddle was found, in r²SCAN+rVV10. The other methods didn't test that.", "eV": {"r²SCAN+rVV10": 0.0}}, {"quantity": "largest rise", "definition": "Each method's own largest rise from one state to a later one, between the reactants and the products, among the states that it calculated. In r²SCAN+rVV10 it's from the path's end to the products apart.", "eV": {"r²SCAN+rVV10": 2.37, "HSE06-D3(BJ)": 2.26, "rev-vdW-DF2": 2.01, "RPBE": 1.11, "ωB97M-V": 2.31}, "agreement": "The slab's 4 methods with dispersion span 0.36 eV, or 15% of r²SCAN+rVV10's value.", "zero_point_term_to_add_eV": {"r²SCAN+rVV10": -0.08}}, {"quantity": "adsorption energy", "definition": "The energy of the adsorbed complex less that of the reactants apart. It's negative where the gas binds. That state is a chemically bound adduct, with In106–F37 formed. Only places near the reacting sites were searched.", "eV": {"r²SCAN+rVV10": -1.27, "HSE06-D3(BJ)": -1.15, "rev-vdW-DF2": -0.96, "RPBE": 0.01, "ωB97M-V": -1.16}, "agreement": "The slab's 4 methods with dispersion agree on the sign, and span 0.31 eV, or 24% of r²SCAN+rVV10's value.", "zero_point_term_to_add_eV": {"r²SCAN+rVV10": 0.08}}, {"quantity": "reaction energy", "definition": "The energy of the products apart less that of the reactants apart. It's negative where the step releases energy. The surface after was relaxed from this path's end, and may not be in its lowest form.", "eV": {"r²SCAN+rVV10": 0.98, "HSE06-D3(BJ)": 1.0, "rev-vdW-DF2": 0.97, "RPBE": 1.06, "ωB97M-V": 1.02}, "agreement": "The slab's 4 methods with dispersion agree on the sign, and span 0.05 eV, or 5% of r²SCAN+rVV10's value. RPBE, without dispersion, has the same sign as r²SCAN+rVV10.", "zero_point_term_to_add_eV": {"r²SCAN+rVV10": -0.02}}, {"quantity": "reaction energy before anything leaves", "definition": "The energy of the path's end less that of the reactants apart.", "eV": {"r²SCAN+rVV10": -1.39, "HSE06-D3(BJ)": -1.26, "rev-vdW-DF2": -1.04, "RPBE": -0.05, "ωB97M-V": -1.3}, "agreement": "The slab's 4 methods with dispersion agree on the sign, and span 0.35 eV, or 25% of r²SCAN+rVV10's value. RPBE, without dispersion, has the same sign as r²SCAN+rVV10.", "zero_point_term_to_add_eV": {"r²SCAN+rVV10": 0.07}}, {"quantity": "desorption energy of what leaves", "definition": "The energy of the products apart less that of the path's end. It includes the surface's relaxation afterwards, and no barrier to it was searched for.", "eV": {"r²SCAN+rVV10": 2.37, "HSE06-D3(BJ)": 2.26, "rev-vdW-DF2": 2.01, "RPBE": 1.11, "ωB97M-V": 2.31}, "agreement": "The slab's 4 methods with dispersion agree on the sign, and span 0.36 eV, or 15% of r²SCAN+rVV10's value. RPBE, without dispersion, has the same sign as r²SCAN+rVV10.", "zero_point_term_to_add_eV": {"r²SCAN+rVV10": -0.08}}], "notes": ["DFT also converged a saddle of a proposed path, at -0.54 eV from the reactants apart, which isn't on the path that is given."], "states": {"about": "All of these are r²SCAN+rVV10's, unless a key names another method. An atom's number is its place in the cell, and a bonded neighbour is any atom within about 1.3 times the sum of the covalent radii, which at a saddle can be a mere contact. Energies count from the surface before the step, with any arriving gas far away. Stiff vibrations are the harmonic ones above 1300 cm⁻¹, of the atoms around the reacting bonds alone. A slab's gap and edges are those of the whole thin slab at its k-points, surface states and underside included, so they aren't the material's own. Where a molecule has no bound empty level, its LUMO is a state of its box. The dipole is the whole cell's, and is positive where its positive end is on top.", "in_order": [{"state": "the surface before the step", "is": "a minimum", "lengths_Å": {"F58–Hf101": 1.88}, "bonded_neighbours_Å": {"F58": "Hf101 1.88", "Hf101": "F58 1.88, F29 1.88, F81 2.06, F43 2.08, F40 2.08, F64 2.14"}, "bader_charges_e": {"F58": -0.68, "Hf101": 2.89}, "gap_eV": {"r²SCAN+rVV10": 6.51, "HSE06-D3(BJ)": 8.09}, "band_edges_from_the_vacuum_eV": {"r²SCAN+rVV10": {"highest_filled": -10.42, "lowest_empty": -3.9}, "HSE06-D3(BJ)": {"highest_filled": -11.54, "lowest_empty": -3.45}}, "dipole_e_Å": 0.31}, {"state": "the arriving gas", "is": "a molecule of InC₃H₉", "lengths_Å": {"In106–C111": 2.17}, "bonded_neighbours_Å": {"In106": "C107 2.17, C111 2.17, C115 2.17", "C111": "H114 1.09, H113 1.09, H112 1.09, In106 2.17"}, "bader_charges_e": {"In106": 1.23, "C111": -0.38}, "homo_lumo_gap_eV": {"r²SCAN+rVV10": 4.75, "HSE06-D3(BJ)": 5.39}}, {"state": "the adsorbed complex", "is": "a minimum off the path, the lowest that was found with the gas whole, which may lie at another site", "energy_eV": -1.27, "lengths_Å": {"In106–C111": 2.13, "C115–Hf101": 2.33, "In106–F37": 2.35}, "bonded_neighbours_Å": {"F37": "Hf92 1.97, In106 2.35", "Hf101": "F29 1.89, F58 1.92, F64 2.14, F43 2.14, F81 2.23, F40 2.26, C115 2.33", "In106": "C111 2.13, C107 2.13, C115 2.52, F37 2.35", "C111": "H112 1.09, H113 1.09, H114 1.09, In106 2.13", "C115": "H118 1.08, H116 1.09, H117 1.09, Hf101 2.33, In106 2.52"}, "bader_charges_e": {"F37": -0.74, "Hf101": 2.8, "In106": 1.35, "C111": -0.38, "C115": -0.55, "sum over the atoms from the gas": 0.26}, "gap_eV": {"r²SCAN+rVV10": 3.98, "HSE06-D3(BJ)": 4.97}, "dipole_e_Å": 1.18, "other_bonds_since_the_reactants": "F37–In106 and Hf101–C115 formed"}, {"state": "the path's start", "is": "no minimum, but the point from which DFT's free relaxation began, as the potential's search placed it", "energy_eV": -0.17, "lengths_Å": {"C111–Hf101": 4.69, "In106–F58": 3.86, "In106–C111": 2.17, "F58–Hf101": 1.88}}, {"state": "the path's end", "is": "a minimum", "energy_eV": -1.39, "lengths_Å": {"C111–Hf101": 2.25, "In106–F58": 2.24, "In106–C111": 3.11, "F58–Hf101": 2.03}, "bonded_neighbours_Å": {"F58": "Hf101 2.03, In106 2.24", "Hf101": "F29 1.89, F58 2.03, F64 2.13, F43 2.15, F40 2.19, F81 2.25, C111 2.25", "In106": "C115 2.11, C107 2.12, F58 2.24, F46 2.35", "C111": "H114 1.09, H112 1.10, H113 1.10, Hf101 2.25"}, "bader_charges_e": {"F58": -0.76, "Hf101": 2.78, "In106": 1.42, "C111": -0.49}, "gap_eV": {"r²SCAN+rVV10": 3.88, "HSE06-D3(BJ)": 4.97}, "dipole_e_Å": 1.13, "other_bonds_since_the_reactants": "F46–In106 formed"}, {"state": "the surface after the step", "is": "a minimum", "lengths_Å": {"C111–Hf101": 2.17}, "stiff_vibrations_per_cm": [1399, 1408, 2993, 3061, 3076], "bonded_neighbours_Å": {"Hf101": "F29 1.88, F81 2.06, F40 2.08, F43 2.12, F64 2.17, C111 2.17", "C111": "H114 1.10, H113 1.10, H112 1.10, Hf101 2.17"}, "bader_charges_e": {"Hf101": 2.75, "C111": -0.58}, "gap_eV": {"r²SCAN+rVV10": 3.89, "HSE06-D3(BJ)": 5.03}, "band_edges_from_the_vacuum_eV": {"r²SCAN+rVV10": {"highest_filled": -7.64, "lowest_empty": -3.75}, "HSE06-D3(BJ)": {"highest_filled": -8.31, "lowest_empty": -3.29}}, "dipole_e_Å": 0.43}, {"state": "the leaving gas", "is": "a molecule of InC₂H₆F", "lengths_Å": {"In106–F58": 1.99}, "bonded_neighbours_Å": {"F58": "In106 1.99", "In106": "F58 1.99, C115 2.13, C107 2.13"}, "bader_charges_e": {"F58": -0.77, "In106": 1.41}, "homo_lumo_gap_eV": {"r²SCAN+rVV10": 5.31, "HSE06-D3(BJ)": 6.0}}]}, "structures": {"about": "Positions in Å of the reacting groups and the atoms that hold them, with the vacuum along +z. The minima and saddles are r²SCAN+rVV10's. The slab is periodic in its plane, so two bonded atoms may be printed a cell apart.", "the path's start": "F29 11.55 6.23 16.30; F40 10.15 8.56 15.70; F43 10.86 7.34 13.64; F46 7.13 2.38 16.62; F58 8.62 5.87 16.48; F64 8.46 6.96 13.87; F81 10.44 4.86 14.21; Hf101 9.96 6.53 15.33; In106 7.89 5.20 20.20; C107 9.51 3.86 20.73; H108 10.46 4.16 20.29; H109 9.63 3.87 21.82; H110 9.29 2.83 20.44; C111 8.30 7.26 19.65; H112 7.72 7.55 18.78; H113 8.01 7.91 20.48; H114 9.37 7.41 19.46; C115 5.84 4.52 20.42; H116 5.27 5.23 21.02; H117 5.35 4.45 19.44; H118 5.79 3.55 20.90", "the path's end": "F29 11.39 6.07 16.36; F40 10.23 8.63 15.62; F43 10.96 7.25 13.79; F46 7.19 2.34 16.62; F58 8.60 4.88 15.73; F64 8.47 7.02 13.85; F81 10.57 4.82 14.13; Hf101 9.80 6.49 15.43; In106 8.25 4.08 17.80; C107 10.19 3.24 17.85; H108 10.93 4.04 17.94; H109 10.30 2.55 18.68; H110 10.34 2.71 16.91; C111 8.71 7.12 17.30; H112 7.62 7.13 17.17; H113 8.93 6.48 18.17; H114 9.01 8.12 17.63; C115 6.37 4.76 18.47; H116 6.50 5.50 19.26; H117 5.84 5.22 17.64; H118 5.80 3.91 18.84"}, "run_times": ["search for a molecule's low forms with the learned potential OrbMol-v2, 2 runs (10 to 13 atoms): 16 to 18 s each on 8 vCPUs (AMD EPYC).", "search for the step's paths with the learned potential PET-MAD and D3(BJ) (118 atoms): 6,328 s on 16 vCPUs (Intel Xeon).", "r²SCAN+rVV10 relaxation, with the learned potential PET-MAD choosing the steps, 10 runs (105 to 118 atoms): 44 to 528 s each on 16 vCPUs (AMD EPYC, Intel Xeon, Intel Xeon 6975P-C).", "r²SCAN+rVV10 single point, with a search for lower electronic states, 12 runs (105 to 118 atoms): 84 to 486 s each on 16 vCPUs (AMD EPYC, AMD EPYC 9755, Intel Xeon, Intel Xeon 6975P-C).", "r²SCAN+rVV10 relaxation of a molecule in the DFT code, with the learned potential PET-MAD choosing the steps, 3 runs (10 to 13 atoms): 26 to 42 s each on 8 vCPUs (AMD EPYC, AMD EPYC 9755).", "r²SCAN+rVV10 single point of a molecule in the DFT code, with a search for lower electronic states, 5 runs (10 to 13 atoms): 39 to 79 s each on 8 vCPUs (AMD EPYC, AMD EPYC 9755, Intel Xeon).", "r²SCAN+rVV10 search for saddles and their ends in the DFT code, with the learned potential PET-MAD choosing the steps (118 atoms): 1,686 s on 16 vCPUs (AMD EPYC).", "rev-vdW-DF2 single point of a molecule in the DFT code, with a search for lower electronic states, 4 runs (10 to 13 atoms): 19 to 43 s each on 8 vCPUs (AMD EPYC).", "RPBE single point of a molecule in the DFT code, with a search for lower electronic states, 4 runs (10 to 13 atoms): 10 to 28 s each on 8 vCPUs (AMD EPYC).", "HSE06-D3(BJ) single point of a molecule in the DFT code, with a search for lower electronic states, 3 runs (10 to 13 atoms): 25 to 63 s each on 8 vCPUs (AMD EPYC).", "ωB97M-V single point of a molecule in the DFT code, with a search for lower electronic states, 2 runs (10 to 13 atoms): 60 to 87 s each on 8 vCPUs (AMD EPYC).", "rev-vdW-DF2 single point, with a search for lower electronic states, 3 runs (105 to 108 atoms): 50 to 124 s each on 16 vCPUs (AMD EPYC, Intel Xeon).", "RPBE single point, with a search for lower electronic states, 3 runs (105 to 108 atoms): 32 to 109 s each on 16 vCPUs (AMD EPYC, Intel Xeon).", "HSE06-D3(BJ) single point, with a search for lower electronic states, 2 runs (105 atoms): 20 to 21 s each on one H200.", "ωB97M-V single point, with a search for lower electronic states, 2 runs (105 atoms): 39 to 47 s each on one H200.", "rev-vdW-DF2 single points on 3 structures in the DFT code, with a search for lower electronic states (118 atoms): 208 s on 16 vCPUs (AMD EPYC).", "RPBE single points on 3 structures in the DFT code, with a search for lower electronic states (118 atoms): 126 s on 16 vCPUs (AMD EPYC).", "HSE06-D3(BJ) single points on 3 structures in the DFT code, with a search for lower electronic states (118 atoms): 60 s on one H100.", "ωB97M-V single points on 3 structures in the DFT code, with a search for lower electronic states (118 atoms): 162 s on one H100.", "r²SCAN+rVV10 force constants by finite differences in the DFT code, 4 runs (105 to 118 atoms): 620 to 2,640 s each on 16 vCPUs (AMD EPYC, AMD EPYC 9755, Intel Xeon 6975P-C).", "r²SCAN+rVV10 force constants by finite differences in the DFT code, 2 runs (10 to 13 atoms): 319 to 560 s each on 8 vCPUs (AMD EPYC).", "search for low forms with the learned potential PET-MAD and D3(BJ) (108 atoms): 823 s on 16 vCPUs (AMD EPYC).", "HSE06-D3(BJ) single point, with a search for lower electronic states (108 atoms): 1,756 s on 16 vCPUs (Intel Xeon).", "ωB97M-V single point, with a search for lower electronic states (108 atoms): 4,780 s on 16 vCPUs (AMD EPYC 9755).", "r²SCAN+rVV10 relaxation of a molecule in the DFT code, with the learned potential OrbMol-v2 choosing the steps, 2 runs (10 to 13 atoms): 21 to 29 s each on 16 vCPUs (AMD EPYC).", "HSE06-D3(BJ) single point of a molecule in the DFT code, with a search for lower electronic states (13 atoms): 15 s on one H200.", "ωB97M-V single point of a molecule in the DFT code, with a search for lower electronic states, 2 runs (10 to 13 atoms): 16 to 29 s each on one H200.", "a run of the DFT code that needed more memory (10 atoms): 86 s on 8 vCPUs (AMD EPYC)."]}